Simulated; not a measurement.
{"formula": "Tl2Hg2PdCl8", "space_group": "C2/m", "property": "band gap", "method": {"name": "HSE06, without phonons or spin–orbit coupling, but for the values that name the coupling", "program": "dft", "known_error": "We have no test on such crystals, and in our tests on nine compounds of Pd, Pt or Ir without moments, none an oxide, fluoride or chloride, HSE06 missed the measured gap by 0.3 eV on average, either way."}, "notes": ["If this gap lies between the filled and the empty d levels of Pd, excitations within that shell can absorb light far below it.", "HSE06's band edges were sought on its k-mesh, at points where the ground state's bands lie at or near their edges, and where its own levels pointed to a narrower gap. So a place that symmetry doesn't fix is usually taken from those bands, and is only rough.", "The change that spin–orbit coupling makes to the gap is from HSE06 made self-consistent with it.", "In our tests on five halides of Tl or Pb, HSE06's gap with the coupling was 0.4 to 1.0 eV narrower than the measured one.", "Coordinates of k are in the reciprocal axes of the conventional cell."], "values": {"band_gap_eV": 2.92, "gap_type": "indirect", "valence_top_at": "zone-boundary point k = (1, 0, 0)", "conduction_bottom_at": "near k = (0, 0.48, 0.47)", "least_direct_gap_eV": 3.12, "least_direct_gap_at": "zone-boundary point k = (0.5, 0.5, 0)", "band_gap_with_spin_orbit_eV": 2.91, "least_direct_gap_with_spin_orbit_eV": 3.1}, "structure": {"cell": {"a": 11.287, "b": 6.633, "c": 9.571, "beta": 108.74}, "sites": [["Tl", "4i", 0.3983, 0, 0.1663], ["Hg", "4i", 0.134, 0, 0.4029], ["Pd", "2a", 0, 0, 0], ["Cl", "4i", 0.0849, 0, 0.6959], ["Cl", "4i", 0.3517, 0, 0.5068], ["Cl", "8j", 0.138, 0.2431, 0.1305]], "relaxed_in": "r²SCAN+rVV10", "starting_structure": "a measured one from the Crystallography Open Database"}, "ground_state": {"method": "r²SCAN+rVV10", "program": "dft", "energy_above_hull_meV_per_atom": 0, "band_gap_eV": 1.81, "band_gap_with_spin_orbit_eV": 1.77, "magnetic_order": "none"}, "run_times": {"this_property": ["HSE06 single point with band energies, 2 runs (13 atoms): 24 s (15 k-points, bands at 4 k-points) and 32 s (30 k-points, bands at 7 k-points) on 16 vCPUs (AMD EPYC).", "HSE06+SOC single point with band energies (13 atoms, 15 k-points, bands at 4 k-points): 81 s on 32 vCPUs (AMD EPYC).", "Together these used 58 vCPU-minutes."]}}